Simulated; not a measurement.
{"series": "Scattering at Cu(100), with about 8 annealed adsorbed atoms on each nm²", "what_changes": "the element", "about": "These values are gathered from the members' own records, and the series may have further members that aren't given here. A pair of members is compared in the methods that have both. The methods disagree on it if two put it in opposite orders, each by more than any stated margin, and it's otherwise too close to tell if one is within that margin. Signs are counted likewise. A percentage is null where the mean size is within the margin. Agreement between methods doesn't show that they're right.", "quantities": [{"quantity": "drift_lost", "methods_and_checks": ["Plane-wave PAW DFT in the DFT code gave the probabilities with which the face reflects each Bloch state at the Fermi level of a half-infinite crystal into each other one. Boltzmann's equation then gave what that costs a current along the face, with the crystal's own band velocities and one mean free path for all states. Nothing is fitted. Structures were relaxed in r²SCAN (with rVV10 under a sheet), in cells about 1 nm wide, but for steps and ordered layers. A learned potential first relaxed any defects and roughness, and annealed or melted any cover that was laid at random, which may have ordered. All methods share those structures. Faces and their endings were chosen by their geometry, and not by their energies. drift_lost is 0 for a face that keeps every electron's velocity along it, and 1 for a diffuse one, and it passes 1 where electrons are turned back. One minus it is the specularity that gives a thick film the same resistivity under Fuchs' boundary condition on this crystal's own Fermi surface. That isn't the one that the free-electron formula would fit, nor the share that keeps its wavevector. The added resistivity times the thickness is for one such face on a film that is much thicker than the mean free path, and doesn't depend on that path. Both are means over the current's directions in the face, unless one is named. A point defect's cross-section is the rise in drift_lost over the flat bare face's, times the area for each defect. The atoms are frozen. Left out are roughness on scales beyond the cell, any conduction by surface states or by a covering layer itself, collisions while an electron lingers at the face, and a thin film's own quantised bands. This method missed its lab check. The main method differed from 14 measured rises in resistivity of thin single-crystal films, of 6 elemental metals, by a factor of 1.8 on average (all too low), with a guessed roughness or cover and the other face diffuse. In the one magnet it was over fourfold too low. It differed from 12 measured effects of covering or roughening a face by a factor of 2.0 on average, and on differences between one metal's covers did hardly better than predicting none. Nearly all of those measurements are from one laboratory. No compound has a firm check. Earlier calculations of scattering at faces missed too. For adsorbates in eight small cells, a cutoff of 570 eV, a thicker slab and a denser self-consistent mesh each moved drift_lost by at most 1.5%, four times the summed k-points by at most 3% (but one bare face's by 7%), and a deeper and finer relaxation by at most 6%. Cells 1.5 times as wide moved it by at most 3% for four rough faces and by +13% for an oxidised one, and raised four lone adsorbates' cross-sections by 0 to 23%. A smearing of 0.2 eV can itself change a face's reflections. Quantum wave packets, in tight-binding models fitted to DFT, were run on wide unrelaxed films 4 to 10 nm thick, with a lifetime of 15 fs. Their rise over the bulk's resistivity was the following multiple of this model's for the same finite film: 1.07 to 1.4 for rough Cu(111) and Cu(100), 1.4 to 1.6 for rough Rh(111), 1.6 to 2.4 for rough Mo(100), 0.8 to 0.9 for flat Cu(111), 1.2 to 1.3 for flat Rh(111), and 1.6 to 1.9 for flat Mo(100). On flat Cu(100) they gave a rise of 2 to 4%, where this model gives under 0.5%."], "members": [{"member": "flat and bare", "r²SCAN": 0.006, "PBEsol": 0.006, "LAK": 0.007}, {"member": "about 8 Al atoms on each nm², laid at random and annealed", "note": "The added atoms have gathered into chains, islands or strips, which may join their own images. Its two samples' drift_lost differs by 0.21.", "r²SCAN": 0.766, "PBEsol": 0.755, "LAK": 0.77}, {"member": "about 8 F atoms on each nm², laid at random and annealed", "note": "Its two samples' drift_lost differs by 0.10.", "r²SCAN": 0.375, "PBEsol": 0.366, "LAK": 0.382}, {"member": "about 8 H atoms on each nm², laid at random and annealed", "note": "The two samples have the same energy within 5 meV, and are probably one ordered structure, so their mean isn't one over disorder.", "r²SCAN": 0.73, "PBEsol": 0.687, "LAK": 0.749}, {"member": "about 8 N atoms on each nm², laid at random and annealed", "note": "Of the 8 atoms that were laid on each sample, only 6 and 4 stayed. Its two samples' drift_lost differs by 0.38.", "r²SCAN": 0.641, "PBEsol": 0.654, "LAK": 0.631}, {"member": "about 8 O atoms on each nm², laid at random and annealed", "r²SCAN": 0.77, "PBEsol": 0.766, "LAK": 0.775}, {"member": "about 8 Ti atoms on each nm², laid at random and annealed", "note": "The added atoms have gathered into chains, islands or strips, which may join their own images. Its two samples' drift_lost differs by 0.10.", "r²SCAN": 1.012, "PBEsol": 0.987, "LAK": 1.016}], "agreement": {"margin": 0.02, "all methods": {"on_each_member's_sign": {"agree": 6, "disagree": 0, "too_close_to_tell": 1}, "on_each_pair's_order": {"agree": 20, "disagree": 0, "too_close_to_tell": 1}}, "PBEsol against r²SCAN": {"on_each_member's_sign": {"agree": 6, "disagree": 0, "too_close_to_tell": 1}, "on_each_pair's_order": {"agree": 20, "disagree": 0, "too_close_to_tell": 1}, "mean_difference": -0.0113, "mean_absolute_difference_as_percent_of_the_mean_size": 2.4, "mean_absolute_difference_in_changes_between_members_as_percent_of_their_mean_size": 5.7}, "LAK against r²SCAN": {"on_each_member's_sign": {"agree": 6, "disagree": 0, "too_close_to_tell": 1}, "on_each_pair's_order": {"agree": 20, "disagree": 0, "too_close_to_tell": 1}, "mean_difference": 0.00429, "mean_absolute_difference_as_percent_of_the_mean_size": 1.2, "mean_absolute_difference_in_changes_between_members_as_percent_of_their_mean_size": 2.5}}}]}